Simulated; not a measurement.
{"formula": "HfFe4Si2", "space_group": "Pnnm", "property": "magnetic ground state among collinear orders", "method": {"name": "r²SCAN", "program": "dft", "known_error": "On metals of V to Ni other than oxides and halides in our tests, it told rightly whether a magnet has a net moment or is an antiferromagnet in 82 of 96, made strong magnets' net moments 14% too large on average, and gave moments to 13 of 22 that have no magnetic order. Its competing phases and elements may have used any of our builds. Put on one zero, their energies agreed within 0.13 meV per atom in nine of ten, but about one magnetic run in fifty ended in another state."}, "notes": ["The moments are spins alone, and a site's is that within a sphere whose radius is about 0.4 of its atom's shortest bond.", "A label such as Fe1 counts that element's sites, in the structure's order.", "The values with spin–orbit coupling rest on a further run, with no atom moved and the spins started along c. All the others leave it out.", "r²SCAN puts the magnetic metals Cr, Fe and Co too low in energy beside many of their compounds, so one that has been made can seem unstable, most of all where that element is among its competing phases.", "Plain r²SCAN's moments in the antiferromagnetic metals that we tested were about right where the measured ones are large, but 1 to 2 μB too high where those are about 2 μB or less. Plain r²SCAN also gives moments, small or large, to many metals that have no magnetic order."], "caution": "Some of these results are doubtful; see the notes after them.", "structure": {"cell": {"a": 6.537, "b": 7.224, "c": 3.85}, "sites": [["Hf", "2a", 0, 0, 0], ["Fe", "4g", 0.1515, 0.3914, 0], ["Fe", "4g", 0.4217, 0.1519, 0], ["Si", "4g", 0.2673, 0.6992, 0]], "relaxed_in": "r²SCAN", "starting_structure": "a calculated one, made by putting other elements into a structure from the Materials Project or the Crystallography Open Database and relaxing it with the learned potential PET-OMat"}, "values": {"magnetic_order": "antiferromagnetic", "kind_of_order_is_decided_in_this_method": false, "net_moment_μB_per_formula_unit": 0.0, "site_moments_μB": {"Fe1": [2.34, -2.34], "Fe2": [2.11, -2.11]}, "with_spin_orbit": {"sizes_of_spin_moments_μB": {"Fe": {"from": 2.11, "to": 2.33}}}, "without_it_on_the_same_k_points": {"sizes_of_spin_moments_μB": {"Fe": {"from": 2.11, "to": 2.34}}}, "list_of_orders_from_another_structure_or_filling": [{"order": "parallel spins", "energy_meV_per_magnetic_atom": 0}, {"order": "spins opposed in none of the Fe–Fe pairs at 2.45 Å, none at 2.49 Å, half at 2.58 Å, all at 3.83 Å, all at 4.43 Å and half at 4.47 Å", "energy_meV_per_magnetic_atom": 19.7}, {"order": "spins opposed in all of the Fe–Fe pairs at 2.45 Å, none at 2.49 Å, half at 2.58 Å, none at 3.83 Å, none at 4.43 Å and half at 4.47 Å", "energy_meV_per_magnetic_atom": 39}, {"order": "the ground state's order (spins opposed in all of the Fe–Fe pairs at 2.45 Å, none at 2.49 Å, half at 2.58 Å, none at 3.83 Å, all at 4.43 Å and half at 4.47 Å)", "energy_meV_per_magnetic_atom": 40}]}, "ground_state": {"method": "r²SCAN", "program": "dft", "energy_above_hull_meV_per_atom": 42}, "notes_on_the_results": {"notes": ["By their coarse meshes of k-points, the list's energies can be several meV off.", "The runs in the list of orders had another structure, spin state or filling of the orbitals than the ground state, so their energies don't measure the coupling of its spins.", "The crystal's relaxation began in space group P4_2/mnm with 14 atoms in the primitive cell, and didn't keep that symmetry.", "The magnetic order is undecided, since the lowest states are too close to rank with confidence. One of them has a net moment of 9.1 μB per formula unit, and the values are for another. Spins are opposed in all of the Fe2–Fe2 pairs at 2.42 Å and in none of the Fe1–Fe2 pairs at 2.47 Å. The spins form (010) layers 1.7 to 1.9 Å apart, two up and two down. In the usual tetragonal axes of the undistorted crystal, they are (100) layers.", "This is the lowest state found from 24 collinear starts. The list's distances and energies, per Fe, are from rougher runs with fewer k-points, on the structure to which parallel spins first relaxed. With the two compared states relaxed and with the full k-points, this state lies 2.2 meV per Fe below parallel spins. The list leaves out further states, from +53 up.", "This order ends lower than in the list, after a relaxation that strains the crystal by up to 5.7% and shifts atoms by up to 0.17 Å.", "Parallel spins gain 28 meV per Fe by a distortion that changes the crystal's symmetry, to which an opposed order led, and the comparison allows for that."]}}